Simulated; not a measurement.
{"material": "amorphous Hf₇₃Lu₁₆Al₁₁ oxide", "nominal_atomic_percent": {"Al": 3.84, "Hf": 25.48, "Lu": 5.58, "O": 65.1}, "how_its_cells_were_made": "The learned potential PET-MAD-S 1.6 cooled 6 melts of about 102 atoms (starting temperature 4100 to 4500 K) at 90 to 98 K/ps, with its pressure corrected to DFT's, to 45% of their starting temperature, and then to 300 K in a few ps. VASP, in r²SCAN+rVV10 without spin, then relaxed each glass's atoms and volume at 0 K. Springs kept the hot anions from pairing. So fast a quench leaves more disorder than a real glass has, and the composition may really crystallise or unmix.", "cells": 6, "density": {"method": "The volume that VASP's r²SCAN+rVV10 gave after the learned potential's quench.", "known_error": "It was 4% from the measured density (root mean square) in 45 oxide glasses and dense films.", "g_per_cm3": 8.88}, "thermal_conductivity": {"method": "Calculated by the harmonic theory of Allen and Feldman, in r²SCAN+rVV10 without spin, by our plane-wave PAW DFT code. That relaxed each cell's atoms again at its volume, to 0.003 eV/Å, and found its force constants by perturbation theory, at 500 eV and Γ. They were interpolated to 4×4×4 wavevectors, with the long-ranged forces of the Born charges. A mode's diffusivity sums its couplings to the others by the heat flux, and we gave that sum's delta function a Gaussian's standard deviation of 1.1 to 1.2 meV, which is four spacings of the lower half of the modes. The modes have Bose–Einstein statistics, and the structure is frozen at every temperature. Anharmonicity, the long free paths of sound waves, any electrons' heat and a film's interfaces are left out.", "known_error": "It usually reads low, and it failed its check on films. For about 55 bulk oxide glasses at room temperature, it gave a median 0.8 of the measured value, and 0.65 to 1.1 for eight in ten. About a quarter of those were measured as diffusivities, which we multiplied by our own heat capacities. For 19 oxide and nitride films the median was 0.8 too, but that range was 0.5 to 1.6, and it predicted the changes between one laboratory's films no better than assuming none. In–Zn and In–Ga–Zn oxides read 0.45 to 0.75, and no oxide of Hf or Zr could be checked. Other temperatures are nearly unchecked, and the cold values can be much lower still, as Si₃N₄'s was at 100 K.", "numerical_tests": "In tests on three to fourteen oxide cells each, other k-points, a higher cutoff or HSE06 moved the value at 300 K by under 2%. Twice the atoms moved Al₂O₃'s by 2%, and SiO₂'s by −1 ± 8%. VASP's force constants, with our own sum, agreed within 3% in two cells.", "at_300_k_w_per_m_k": 0.805, "its_standard_error_over_the_cells": 0.008, "by_cell_at_300_k_w_per_m_k": {"1": 0.811, "2": 0.805, "3": 0.777, "4": 0.788, "5": 0.823, "6": 0.829}, "thermal_diffusivity_at_300_k_mm2_per_s": 0.321, "by_temperature_w_per_m_k": {"100 K": 0.397, "150 K": 0.545, "200 K": 0.66, "250 K": 0.744, "300 K": 0.805, "400 K": 0.882, "500 K": 0.925, "600 K": 0.951}}, "minimum_thermal_conductivity": {"method": "Cahill and Pohl's formula, for comparison, with the speeds of sound from Voigt's averages of VASP's r²SCAN+rVV10 elastic constants. For those a learned potential proposed how the ions follow a strain.", "known_error": "For about 75 oxides and nitrides, the value at 300 K was a median 1.0 times the measured one, and 0.7 to 1.6 for eight in ten. Such cells' Young's moduli average about a fifth under the measured ones, so the speeds are probably a tenth low.", "longitudinal_and_transverse_speeds_km_per_s": [4.7, 2.5], "at_300_k_w_per_m_k": 0.91, "at_high_temperature_w_per_m_k": 1.0}, "thermodynamics": {"method": "Our harmonic sums over the same r²SCAN+rVV10 modes of our DFT code, at constant volume.", "known_error": "They weren't checked against measurements. They leave out anharmonicity, expansion, the glass transition and the configurational entropy.", "heat_capacity_j_per_g_k": {"100 K": 0.12, "150 K": 0.177, "200 K": 0.222, "250 K": 0.257, "300 K": 0.282, "400 K": 0.315, "500 K": 0.334, "600 K": 0.345}, "vibrational_entropy_at_300_k_j_per_k_and_mole_of_atoms": 20.3, "zero_point_energy_mev_per_atom": 68.3}, "vibrations": {"method": "Our sums over the same harmonic r²SCAN+rVV10 modes and Allen–Feldman diffusivities of our DFT code, with the cells pooled. A participation ratio is 1 where all atoms share a mode's energy equally.", "known_error": "They weren't checked against measurements. In four cells of various glasses, VASP's wavenumbers agreed within about 5 cm⁻¹ (root mean square). So small a cell describes the lowest band poorly, and overstates a localised mode's participation ratio.", "columns": ["per cent of the modes", "their mean diffusivity in mm²/s", "per cent of the conductivity at 300 K", "their mean participation ratio at Γ", "per cent of the infrared intensity at Γ, by the Born charges of every cell"], "by_wavenumber_per_cm": {"0 to 50": [1.8, 0.786, 5.9, 0.16, 0.1], "50 to 100": [8.6, 0.449, 15.7, 0.23, 0.7], "100 to 150": [10.3, 0.372, 15.4, 0.25, 1.4], "150 to 200": [8.9, 0.308, 10.7, 0.31, 2.7], "200 to 250": [7.7, 0.245, 7.1, 0.35, 6.5], "250 to 300": [6.4, 0.262, 6.0, 0.34, 10.7], "300 to 350": [6.6, 0.282, 6.3, 0.34, 13.9], "350 to 400": [6.8, 0.298, 6.4, 0.32, 12.6], "400 to 450": [6.7, 0.3, 6.0, 0.33, 12.3], "450 to 500": [6.9, 0.286, 5.4, 0.32, 9.9], "500 to 550": [6.8, 0.281, 4.8, 0.31, 8.5], "550 to 600": [5.6, 0.281, 3.6, 0.28, 7.2], "600 to 650": [4.2, 0.278, 2.4, 0.28, 4.3], "650 to 700": [3.5, 0.268, 1.8, 0.26, 2.6], "700 to 750": [3.5, 0.264, 1.5, 0.23, 2.5], "750 to 800": [3.2, 0.18, 0.8, 0.16, 1.7], "800 to 850": [1.7, 0.096, 0.2, 0.09, 1.2], "850 to 900": [0.7, 0.05, 0.0, 0.04, 0.8], "900 to 950": [0.1, 0.028, 0.0, 0.02, 0.1]}}, "dielectric_response": {"method": "Perturbation theory in r²SCAN+rVV10 by our DFT code, on a shifted 2×2×2 mesh, with the ions' part from the harmonic modes at Γ. One soft mode can dominate that part in a cell, so these are medians over every cell.", "known_error": "These weren't themselves checked against measurements. In 356 oxide cells both constants were a median 2% above those of a method in VASP, whose static constant erred by about 25% against measured oxides. That one was 1.6 to 1.8 times too high for five of nine films with much La or Zr, and only 0.4 to 0.6 of the four highest measured constants, those of Nb₂O₅, SrTa₂O₆, LaLuO₃ and a bismuth borate.", "electronic_dielectric_constant": 4.15, "static_dielectric_constant": 17.9, "mean_born_charges_e": {"Al": 3.03, "Hf": 4.89, "Lu": 3.81, "O": -2.41}}, "run_times": ["r²SCAN+rVV10 relaxation, perturbation theory with a field and Allen–Feldman sums in our DFT code, 6 runs (98 to 103 atoms): 749 to 1,007 s each on 16 vCPUs (AMD EPYC)."]}